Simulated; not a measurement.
{"defect": "a vacancy of O", "place": "3.0 Å into the amorphous HfO₂ from interface 2, monolayer WS₂ over amorphous HfO₂", "stack": "amorphous HfO₂ on monolayer WS₂", "series": ["the O vacancy in a stack of amorphous HfO₂ on monolayer WS₂, by its depth at interface 2, monolayer WS₂ over amorphous HfO₂"], "model": "The clean cell has 198 atoms and is 12.7 × 11.0 Å in the plane. It repeats 6 Å of monolayer WS₂ and 13 Å of amorphous HfO₂, with no vacuum. The periodic stack alternates unstrained monolayer WS₂ with amorphous HfO₂, whose outermost O atoms are 11 Å apart, across van der Waals gaps. One S atom has a weak bond of 2.9 Å to an exposed Hf. The oxide's faces have 2.9 hydroxyl groups per nm². The oxide was melted and quenched alone, between flat walls, on the learned potential NEP89, and then annealed on the learned potential PET-MAD, while a restraint kept the film from polarising along the normal. This one was chosen from 8 that r²SCAN+rVV10 relaxed, by their energies, gaps, built-in fields and odd coordinations. It was made with Mo, of which W then replaced all. r²SCAN+rVV10 aged it by keeping whichever of 294 local disturbances lowered it without ordering the glass further, and relaxed its atoms and its period. It is one model of many possible local structures.", "method": "Plane-wave PAW DFT in our DFT code, with waves that fade out about a cutoff of 510 eV and end at 561, the one k-point (¼, ¼, ¼) and 0.01 eV of Gaussian smearing. The meta-GGA r²SCAN and the screened hybrid HSE06 each relaxed all the atoms, at a fixed lattice. In this stack r²SCAN has rVV10 and HSE06 has D3(BJ), and the others have no dispersion. In the model that corrects for periodic images, the sheet has its bulk crystal's permittivities over one layer's spacing, and a further 0.6 Å of vacuum, with smoothed edges, parts it from the insulator on each side. That width was fitted to the far atoms' potentials in 58 charged states of such stacks with glasses, and in five with h-BN. The learned potential PET-MAD, which knows no charge, relaxed 40 starts near this site and proposed 8 forms. Rough neutral single points, and then the relaxed states' orbitals, suggested which charges could be stable with the Fermi level between about -1.3 and 3.7 eV on HSE06's scale below. No charge past ±4 was tried, nor past ±2 in a cell that differs from the clean one only by an O atom or an added H. r²SCAN relaxed the likeliest forms, and some that were built by rule, with the charge +2, +1 or 0. In each charge that it held, it also relaxed any new form among the lowest two that another learned potential found from those forms and 32 or more distortions. That search had two rounds, whose starts and forms are counted together, repeats included. The second had more and other distortions, and handed up to twice as many forms to r²SCAN. HSE06 relaxed the lowest of them and further starts, with the charge +2, +1 or 0. Each charge's lowest state was then solved again, in every functional, with a free spin and a search for lower electronic states. A charge counts only if it stays at the defect. Its periodic images are removed by this study's own solution of Komsa and Pasquarello's model, with a Gaussian charge and a fitted dipole between layers of calculated permittivity, lined up at the far atoms. As a check, HSE06 relaxed each state again in a cell of twice the area, without that search. A layer's band edges are calculated apart, in the same functional on a k-mesh, and lined up by the potential at its inner atoms. They are the bulk material's, and lack a thin layer's confinement, though a monolayer's are those of the lone sheet. A crystal's have r²SCAN's shift from spin–orbit coupling, which nothing else has, and a glass's lie in the tails of its bands. No energy has vibrations or temperature.", "known_errors": "Against 10 measured levels of dangling bonds at Si and SiC under SiO₂, HSE06 was 0.58 eV off on average (28% of the gap). That failed our check, as it did no better between like cases than predicting no change. On Si its +1/0 levels were on average 0.31 eV too low (28%), and its 0/−1 levels 0.13 eV too high (12%). On SiC those of a C adatom over a second-layer C, which may not be the measured centre, were 2.01 eV too high (62%). Against 46 measured levels of main-group defects in bulk crystals, placed in the middle of such stacks' channels, HSE06 gave a value for 43, and was 0.13 eV off on average (7% of the gap). That missed our marks, but beat predicting no change between like cases. Against 24 measured levels of transition metals placed likewise, HSE06 was 0.18 eV off on average (13% of the gap). That passed our check. Against 9 measured levels in insulators, which are less surely assigned, HSE06 gave a value for 7, and was 0.54 eV off on average (8% of the insulator's calculated gap), mostly too low. That missed our marks, but beat predicting no change between like cases. Against 36 measured valence offsets at insulators, HSE06 was 0.73 eV off on average (36% of their size), mostly too low. That missed our marks, but beat predicting no change between like cases. HSE06's isotropic hyperfine couplings were a median of 22% from 9 measured ones. That missed our marks, but beat predicting no change between like cases. A 4×4 k-mesh moved r²SCAN's formation energies of seven defects by up to 0.03 eV (about 1%) in a stack on Si that is 12 Å wide, and a Si vacancy's by 0.18 eV (about 5%) in one of 11 Å. The search for forms had one round unless the method says two, and it can miss a lower one, above all in a glass. After one round, a harder search put some charge over 0.1 eV lower in r²SCAN in 18 of 70 random defects, by 0.55 eV on average (19% of those formation energies) and up to 1.3. After two, a third round did so in 8 of 50 others, by 0.47 eV on average (23% of those formation energies) and up to 1.0. A state with fewer than two unpaired electrons had our DFT code's light search for lower electronic states, and its standard one lowered none of 180 such states. In 139 defects, VASP's r²SCAN levels on the same structures differed by 0.02 eV on average (0.8% of the first layer's HSE06 gap).", "notes": ["In r²SCAN charge +2 lies 0.65 eV lower, by its relaxation alone, once the defect has moved to a site nearby, which isn't counted here.", "No vacancy was annealed. An ionic glass can close up around an ionised one, so charge +2 may reach lower forms, which would raise its levels. In two bulk cells of amorphous IGZO, anneals gained 0.5 to 0.9 eV, though much of that may have been the glass's own ageing.", "The defect may have further levels in its own layer's wider gap, since a charge whose orbital lies in the bands of monolayer WS₂ can't be kept on it here.", "At a level outside the gap of monolayer WS₂, one of the two charges would in time give its carrier to those bands. It stays at the defect here, since this thin cell's gap is wider or its own atoms hold it.", "In the cell of twice the area, the stack rearranged far from the defect in charge +2, so that gives no check."], "conventions": "Edges, levels and orbitals count from each functional's own valence edge of monolayer WS₂, where that layer comes nearest to the defect. A formation energy has the Fermi level there, and exchanges atoms with O₂ molecules. Atoms keep their numbers in the clean stack. The near atoms' places count from the defect's centre, with z across the layers. Each is at its periodic image nearest that, so a bond may cross the cell's edge. An IAO charge is an atom's charge in our DFT code's intrinsic atomic orbitals. A distortion leaves out any shift of the whole sheet against the film.", "the_site_in_the_clean_stack_in_HSE06": {"atoms": [{"atom": "O135", "bonds_angstrom": ["Hf 2.067", "Hf 2.197", "Hf 2.256", "Hf 2.270"], "bond_angles_degrees": [96.0, 97.4, 100.3, 104.0, 106.1, 142.9], "iao_charge": -0.78}], "distances_between_its_neighbours_angstrom": [3.26, 3.36, 3.41, 3.43, 3.56, 4.04]}, "band_edges_eV": {"HSE06": {"monolayer WS₂": {"valence": 0.0, "conduction": 2.07}, "amorphous HfO₂": {"valence": -1.33, "conduction": 4.23}}, "HISS": {"monolayer WS₂": {"valence": 0.0, "conduction": 2.15}, "amorphous HfO₂": {"valence": -1.77, "conduction": 4.59}}, "TASK": {"monolayer WS₂": {"valence": 0.0, "conduction": 1.78}, "amorphous HfO₂": {"valence": -0.76, "conduction": 4.56}}, "r²SCAN": {"monolayer WS₂": {"valence": 0.0, "conduction": 1.71}, "amorphous HfO₂": {"valence": -0.85, "conduction": 3.57}}}, "lowest held charges as the Fermi level rises through the gap of monolayer WS₂": {"HSE06": ["+2"], "HISS": ["+2"], "TASK": ["+2"], "r²SCAN": ["+2"]}, "charge_transition_levels": [{"charges": "+2/+1", "eV": {"HSE06": 2.24, "HISS": 2.37, "TASK": 2.32, "r²SCAN": 1.86}, "against monolayer WS₂": {"over the conduction edge": ["HSE06", "HISS", "TASK", "r²SCAN"]}, "in_HSE06": {"both_charges_can_be_the_lowest": true, "note": "The two charges differ in their bonds, so the distortion and any relaxation energy include that rebonding, which may have a barrier.", "from the edges of monolayer WS₂, eV": {"over_valence": 2.24, "under_conduction": -0.17}, "from the edges of amorphous HfO₂, eV": {"over_valence": 3.56, "under_conduction": 1.99}, "at the fixed atoms of charge +1": {"vertical_level_eV": 0.71, "relaxation_energy_eV": 1.52}}}, {"charges": "+1/0", "eV": {"HSE06": 2.37, "HISS": 2.56, "TASK": 2.49, "r²SCAN": 2.11}, "against monolayer WS₂": {"over the conduction edge": ["HSE06", "HISS", "TASK", "r²SCAN"]}, "in_HSE06": {"both_charges_can_be_the_lowest": true, "from the edges of monolayer WS₂, eV": {"over_valence": 2.37, "under_conduction": -0.3}, "from the edges of amorphous HfO₂, eV": {"over_valence": 3.69, "under_conduction": 1.86}, "at the fixed atoms of charge 0": {"vertical_level_eV": 1.38, "relaxation_energy_eV": 0.99}, "eV in a cell of twice the area": 2.39}}], "U = E(q+1) + E(q−1) − 2E(q), in eV, by q": {"+1": {"HSE06": 0.13, "HISS": 0.19, "TASK": 0.17, "r²SCAN": 0.25}}, "charge_states": [{"charge": "+2", "formation_energy_eV": {"HSE06": 1.91, "HISS": 1.78, "r²SCAN": 2.75}, "in_HSE06": {"net_spin_moment_mu_B": 0, "atoms": [{"atom": "Hf66", "bonds_angstrom": {"O154": 1.955, "O146": 2.02, "O149": 2.025, "O119": 2.119, "O133": 2.149, "O184": 2.259}, "iao_charge": 1.46, "iao_charge_in_the_clean_stack": 1.5}, {"atom": "Hf76", "bonds_angstrom": {"O117": 1.935, "O140": 1.99, "O147": 1.999, "O136": 2.096, "O181": 2.334}, "iao_charge": 1.58, "iao_charge_in_the_clean_stack": 1.6}, {"atom": "Hf87", "bonds_angstrom": {"O154": 1.971, "O181": 2.024, "O106": 2.079, "O109": 2.127, "O152": 2.173, "O115": 2.224}, "iao_charge": 1.57, "iao_charge_in_the_clean_stack": 1.59}, {"atom": "Hf55", "bonds_angstrom": {"O171": 2.01, "O145": 2.027, "O106": 2.034, "O119": 2.054, "O164": 2.057, "O117": 2.17}, "iao_charge": 1.48, "iao_charge_in_the_clean_stack": 1.47}, {"atom": "Hf57", "bonds_angstrom": {"O114": 1.954, "O158": 2.031, "O185": 2.035, "O150": 2.043, "O133": 2.124}, "iao_charge": 1.54, "iao_charge_in_the_clean_stack": 1.56}, {"atom": "O154", "bonds_angstrom": {"Hf66": 1.955, "Hf87": 1.971}, "bond_angles_degrees": [149.6], "iao_charge": -0.76, "iao_charge_in_the_clean_stack": -0.81}], "distances_across_the_defect_angstrom": {"Hf66–Hf55": 3.39, "Hf87–Hf55": 3.61, "Hf76–Hf55": 3.77, "Hf66–Hf87": 3.79, "Hf76–Hf87": 3.9, "Hf66–Hf76": 4.3}, "new_bonds_angstrom": {"Hf52–O143": 2.32, "Hf58–O159": 2.54}, "broken_bonds_angstrom": {"Hf57–O154": 3.54}, "largest_move_of_a_host_atom_angstrom": {"within 5 Å": 1.07, "beyond": 0.31}, "included_correction_for_periodic_images_eV": 0.16, "near_atoms_angstrom": {"O154": [1.04, 1.02, 0.71], "Hf66": [-0.46, 2.13, 0.12], "O117": [-0.37, -1.88, -1.09], "Hf55": [0.01, -0.15, -2.34], "Hf76": [-0.94, -2.1, 0.75], "O181": [1.34, -1.74, 1.09], "Hf87": [2.47, -0.26, 0.29], "O106": [1.87, -0.61, -1.67], "O119": [0.04, 1.86, -1.92], "O146": [-2.24, 1.39, 0.74], "O164": [-2.03, -0.03, -2.1], "O136": [-2.75, -1.23, 1.32], "O184": [-1.89, 3.14, -1.3], "O133": [0.72, 3.84, -0.41], "O171": [-0.11, -1.75, -3.55], "O149": [-1.13, 3.54, 1.41], "O147": [-2.35, -3.25, -0.06], "O140": [-0.07, -3.79, 1.34], "O152": [3.66, -1.98, -0.28], "O145": [0.47, 0.59, -4.17], "O115": [4.1, 0.53, -1.0], "O109": [4.18, -0.46, 1.54], "O114": [3.92, 2.76, 0.98], "Hf57": [2.71, 4.12, 0.28], "O185": [3.12, 3.94, -1.71], "O158": [1.64, 5.42, 1.41], "O150": [3.66, -5.1, -0.12]}}}, {"charge": "+1", "formation_energy_eV": {"HSE06": 4.14, "HISS": 4.15, "r²SCAN": 4.61}, "in_HSE06": {"net_spin_moment_mu_B": 1, "atoms": [{"atom": "Hf66", "bonds_angstrom": {"O146": 2.064, "O149": 2.072, "O119": 2.079, "O154": 2.098, "O133": 2.165, "O184": 2.284}, "iao_charge": 1.35, "iao_charge_in_the_clean_stack": 1.5}, {"atom": "Hf76", "bonds_angstrom": {"O117": 1.937, "O140": 2.031, "O147": 2.037, "O136": 2.118, "O181": 2.278}, "iao_charge": 1.51, "iao_charge_in_the_clean_stack": 1.6}, {"atom": "Hf87", "bonds_angstrom": {"O181": 2.034, "O106": 2.063, "O154": 2.083, "O109": 2.151, "O152": 2.199, "O115": 2.208}, "iao_charge": 1.52, "iao_charge_in_the_clean_stack": 1.59}, {"atom": "Hf55", "bonds_angstrom": {"O106": 2.038, "O164": 2.043, "O171": 2.051, "O145": 2.063, "O119": 2.067, "O117": 2.16}, "iao_charge": 1.36, "iao_charge_in_the_clean_stack": 1.47}], "distances_across_the_defect_angstrom": {"Hf66–Hf55": 3.3, "Hf87–Hf55": 3.52, "Hf66–Hf87": 3.53, "Hf76–Hf55": 3.6, "Hf76–Hf87": 3.82, "Hf66–Hf76": 4.17}, "largest_move_of_a_host_atom_angstrom": {"within 5 Å": 0.33, "beyond": 0.11}, "hirshfeld_spins": {"Hf66": 0.28, "Hf55": 0.18, "Hf76": 0.16, "Hf87": 0.12}, "hyperfine_couplings_MHz": [{"atom": "Hf66", "isotope": "Hf-177", "isotropic": 110.0, "principal_values": [96.0, 97.3, 136.7]}, {"atom": "Hf55", "isotope": "Hf-177", "isotropic": 28.9, "principal_values": [20.0, 22.0, 44.8]}, {"atom": "Hf76", "isotope": "Hf-177", "isotropic": 23.5, "principal_values": [17.8, 17.9, 35.0]}, {"atom": "O181", "isotope": "O-17", "isotropic": -13.8, "principal_values": [-22.0, -9.7, -9.6]}], "localised_orbitals": [{"eV": 1.11, "spin": "up", "filling": 1.0, "share_on_the_near_atoms": 0.92, "largest_shares": {"Hf66": 0.23, "Hf55": 0.13, "Hf76": 0.11, "Hf87": 0.07}}], "included_correction_for_periodic_images_eV": 0.05, "near_atoms_angstrom": {"Hf66": [-0.35, 2.05, 0.07], "Hf76": [-0.87, -2.04, 0.65], "Hf55": [-0.01, -0.21, -2.33], "O181": [1.34, -1.66, 1.05], "O117": [-0.34, -2.03, -1.21], "Hf87": [2.41, -0.15, 0.23], "O154": [1.65, 1.75, 0.64], "O106": [1.89, -0.59, -1.72], "O146": [-2.18, 1.37, 0.73], "O119": [0.08, 1.82, -1.96], "O164": [-2.04, -0.07, -2.12], "O136": [-2.72, -1.24, 1.3], "O184": [-1.86, 3.08, -1.3], "O149": [-1.07, 3.49, 1.36], "O140": [0.02, -3.77, 1.26], "O133": [0.64, 3.88, -0.53], "O147": [-2.34, -3.24, -0.11], "O171": [-0.09, -1.8, -3.62], "O152": [3.65, -1.89, -0.27], "O145": [0.44, 0.57, -4.18], "O115": [4.11, 0.61, -0.97], "O109": [4.12, -0.34, 1.52]}}, "change of HSE06's formation energy in a cell of twice the area, eV": -0.02}, {"charge": "0", "formation_energy_eV": {"HSE06": 6.51, "HISS": 6.71, "r²SCAN": 6.72}, "in_HSE06": {"net_spin_moment_mu_B": 0, "atoms": [{"atom": "Hf66", "bonds_angstrom": {"O119": 2.075, "O146": 2.086, "O154": 2.116, "O149": 2.129, "O133": 2.204, "O184": 2.313}, "iao_charge": 1.27, "iao_charge_in_the_clean_stack": 1.5}, {"atom": "Hf76", "bonds_angstrom": {"O117": 1.938, "O140": 2.073, "O147": 2.092, "O136": 2.144, "O181": 2.249}, "iao_charge": 1.44, "iao_charge_in_the_clean_stack": 1.6}, {"atom": "Hf87", "bonds_angstrom": {"O181": 2.029, "O106": 2.069, "O154": 2.109, "O109": 2.206, "O152": 2.233, "O115": 2.283}, "iao_charge": 1.39, "iao_charge_in_the_clean_stack": 1.59}, {"atom": "Hf55", "bonds_angstrom": {"O106": 2.033, "O164": 2.045, "O119": 2.079, "O171": 2.087, "O145": 2.105, "O117": 2.157}, "iao_charge": 1.26, "iao_charge_in_the_clean_stack": 1.47}], "distances_across_the_defect_angstrom": {"Hf66–Hf55": 3.22, "Hf87–Hf55": 3.35, "Hf66–Hf87": 3.37, "Hf76–Hf55": 3.47, "Hf76–Hf87": 3.6, "Hf66–Hf76": 4.02}, "largest_move_of_a_host_atom_angstrom": {"within 5 Å": 0.1, "beyond": 0.04}, "localised_orbitals": [{"eV": 1.7, "spin": "both", "filling": 1.0, "share_on_the_near_atoms": 0.92, "largest_shares": {"Hf66": 0.22, "Hf55": 0.14, "Hf87": 0.14, "Hf76": 0.14}}], "included_correction_for_periodic_images_eV": 0.0, "near_atoms_angstrom": {"Hf66": [-0.34, 2.0, 0.04], "Hf76": [-0.82, -1.95, 0.61], "Hf87": [2.26, -0.14, 0.17], "Hf55": [-0.03, -0.21, -2.28], "O181": [1.36, -1.71, 1.1], "O117": [-0.31, -2.08, -1.25], "O154": [1.68, 1.82, 0.66], "O106": [1.92, -0.58, -1.83], "O119": [0.07, 1.85, -1.99], "O146": [-2.21, 1.4, 0.74], "O164": [-2.06, -0.07, -2.12], "O136": [-2.71, -1.22, 1.3], "O184": [-1.87, 3.07, -1.31], "O149": [-1.07, 3.5, 1.36], "O147": [-2.33, -3.17, -0.17], "O140": [0.02, -3.76, 1.21], "O133": [0.63, 3.89, -0.54], "O171": [-0.12, -1.8, -3.62], "O152": [3.59, -1.88, -0.28], "O115": [4.07, 0.63, -0.99], "O145": [0.43, 0.57, -4.18], "O109": [4.02, -0.24, 1.5]}}, "change of HSE06's formation energy in a cell of twice the area, eV": 0.0}], "to_add_to_HSE06's_formation_energies_eV": {"with O from amorphous HfO₂ that is in equilibrium with the element Hf": -5.25}, "agreement_of_the_functionals": {"formation_energies_of_one_sign": "3 of 3"}, "run_times": ["r²SCAN relaxation in our DFT code, 9 runs (197 to 198 atoms): 143 to 1,614 s each on 16 vCPUs (AMD EPYC, Intel Xeon).", "search of the defect's forms with the learned potential PET-MAD, 2 runs (197 atoms): 165 to 243 s each on 16 vCPUs (AMD EPYC).", "r²SCAN single point with a search for lower states in our DFT code, 4 runs (197 to 198 atoms): 217 to 1,052 s each on 16 vCPUs (AMD EPYC, Intel Xeon).", "r²SCAN rough single points on the proposed forms in our DFT code (197 atoms): 342 s on 16 vCPUs (Intel Xeon).", "relaxations with a learned potential, and not DFT, 6 runs (197 atoms): 4 to 13 s each on one shared H100.", "r²SCAN relaxation in our DFT code, 3 runs (197 to 198 atoms): 17 to 28 s each on one H100.", "HSE06 relaxation in our DFT code (198 atoms): 1,190 s on 16 vCPUs (AMD EPYC).", "HSE06 single point with a search for lower states in our DFT code (198 atoms): 57 s on one H200.", "HSE06 relaxation in our DFT code, 6 runs (197 to 395 atoms): 26 to 147 s each on one H100.", "HSE06 single point with a search for lower states in our DFT code, 5 runs (197 atoms): 46 to 56 s each on one H100.", "HISS single point with a search for lower states in our DFT code, 4 runs (197 to 198 atoms): 67 to 91 s each on one H100.", "TASK single point with a search for lower states in our DFT code, 3 runs (197 atoms): 17 to 28 s each on one H100.", "TASK single point with a search for lower states in our DFT code (198 atoms): 602 s on 16 vCPUs (AMD EPYC).", "HSE06 relaxation in our DFT code (396 atoms): 54 s on one H200."]}